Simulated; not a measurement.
{"formula": "Ag2HgSnSe4", "space_group": "Pmn2_1", "property": "surface energy and work function", "of": {"face": "(1 0 0)", "termination": "Ag (out of AgSe), with Se (out of AgSe) at 0.10 Å and HgSnSe2 at 2.15 Å beneath it as cut"}, "method": {"name": "r²SCAN+rVV10 on a slab", "program": "dft", "known_error": "In our r²SCAN tests, work functions were 0.2 eV too low on average and up to 0.7 (37 faces of 16 crystals), and five elements' mean surface energies within 21% of measurement; compounds' are untested."}, "notes": ["The surface stress is rough: in our test on one face of a metal, it went from 0.8 to 1.9 N/m with the mesh and the thickness.", "The cut isn't flat, but goes round some atoms.", "The cut breaks 7.6 Ag–Se (2.62 to 2.67 Å) and 3.8 Hg–Se (2.69 Å) bonds per nm², for the two new faces together.", "The slab is bare and stoichiometric. A learned potential (PET-OMat) chose its cut and starting positions, from which r²SCAN+rVV10 relaxed it, with its middle held. A reconstruction may have been missed, and no other thickness was tried.", "The values leave out spin–orbit coupling.", "The remaining notes are on the crystal's structure and ground state.", "r²SCAN+rVV10 puts Cu's and Ag's filled d levels too high, so such a compound's gap is typically 0.6 to 1.1 eV too narrow, and can close."], "caution": "Some of these results are doubtful; see the notes after them.", "structure": {"cell": {"a": 8.386, "b": 7.45, "c": 7.073}, "sites": [["Ag", "4b", 0.2438, 0.1794, 0], ["Hg", "2a", 0, 0.3518, 0.4695], ["Sn", "2a", 0, 0.6678, 0.9791], ["Se", "2a", 0, 0.3489, 0.8529], ["Se", "2a", 0, 0.6828, 0.3408], ["Se", "4b", 0.2554, 0.1562, 0.3665]], "relaxed_in": "r²SCAN+rVV10", "starting_structure": "a measured one from the Crystallography Open Database", "slab": {"atoms": 32, "thickness_A": 16.8, "surface_cell": {"a": 7.07, "b": 7.45, "gamma": 90.0}}}, "values": {"surface_energy_J_per_m2": 0.45, "work_function_eV": null, "tensile_surface_stress_averaged_over_directions_N_per_m": 0.4, "outer_atoms_move_out_from_slab_middle_A": {"Ag": -1.33}}, "ground_state": {"method": "r²SCAN+rVV10", "program": "dft", "energy_above_hull_meV_per_atom": 14, "magnetic_order": "none"}, "notes_on_the_results": {"notes": ["The crystal has next to no gap, but the slab has one of 0.67 eV, and its Fermi level is taken at the middle of that. So its levels are unreliable, and aren't given as values.", "Relaxing moves Ag atoms by up to 1.5 Å, so the values are of a face that has rearranged, and may no longer end as it was cut.", "Another cut of this face gives 0.44 J/m²."]}, "run_times": {"this_property": ["The learned potential PET-OMat, first guess at the structure, which DFT may not use (16 atoms): 11 s on 4 vCPUs (AMD EPYC).", "The learned potential PET-OMat, screening and relaxations of candidate slabs, 3 runs (at most 112 atoms): from 45 s (1 face) to 5.8 min (14 faces) on 16 vCPUs (AMD EPYC), summing to 7.6 min.", "r²SCAN+rVV10 relaxation in a fixed cell, 4 runs (32 atoms, cell with vacuum): from 81 s (30 k-points, 5 steps) to 2.5 min (30 k-points, 9 steps) on 16 vCPUs, summing to 7.7 min.", "r²SCAN+rVV10 single point, 7 runs: from 58 s (16 atoms, 504 k-points) to 1.7 min (32 atoms, 64 k-points, cell with vacuum) on 16 vCPUs (AMD EPYC), summing to 9.1 min.", "r²SCAN+rVV10 single point with band energies, 4 runs (32 atoms, cell with vacuum): from 77 s (56 k-points, bands at 16 k-points) to 3.7 min (64 k-points, bands at 16 k-points) on 16 vCPUs, summing to 9.5 min.", "Together these used 9.0 vCPU-hours.", "These runs were for 4 cuts of its faces together."]}}